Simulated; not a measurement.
{"material": "amorphous SiO₂/largely crystalline HfO₂ with an oxide layer of Al, at 3.6×10¹⁴ cations/cm²", "family": "thinner and thicker dipole layers between amorphous silica and largely crystalline hafnia", "design": {"dopant": "Al", "codopant": null, "share": 50, "cations": 4}, "added_cations_1e14_per_cm2": {"Al": 3.63}, "method": "Learned potentials made this structure. NEP89 quenched the two films, and PET-MAD relaxed them, and then, with every mass set to 25 u, melted the middle of the stack at 5000 K, held it at 3200 K for 4.5 ps, cooled it to 1400 K in 9 ps and then to 100 K, and relaxed it. r²SCAN at 500 eV (PAW, Γ point, dipole correction) then relaxed it for up to 12 steps, towards 0.12 eV/Å. Atoms tagged 0 stayed where the potentials put them, and those tagged 2 moved as one body. The undoped stacks' and crystalline oxides' values were calculated beforehand in the DFT code, with the same PAW files. A threshold shift is the vacuum step of a blank, which is the same stack with a layer of HfO₂, less this stack's. The blank's layer has as many cations as this one. What HSE06 adds to the blank is taken from a blank with eight. No cell was tested for whether bonds still join the silica to the hafnia.", "check_against_measurements": "At this dose the method failed its check. With La, Al and Y, mean shifts from the blank were 0.165 V off, where predicting no shift gives 0.166, though the three came out in the measured order. From the stack with no layer, which wasn't the check's zero, they were 0.05 V off. The measured values were interpolated or scaled from other doses, and the other elements and quantities are unchecked at this one. Measured with Al alone, in other stacks: +40 mV for each 10¹⁴/cm² (Suarez-Segovia et al., IEEE Electron Device Letters), and +0.12 V for 0.56 nm of its oxide (Zheng et al., IEEE Transactions on Electron Devices, 2022).", "limits": "There is no silicon channel, gate metal or fixed charge, and the layer was put at the interface by hand. The potentials have no explicit long-range electrostatics. PET-MAD's energies favour large dipoles more than r²SCAN's do, so it probably exaggerates differences between layers. The slab's free faces can set its gap. The melt's height is fixed by an assumed volume for each oxide, which the added thickness mostly repeats.", "note": "This is one small glass. Its step scatters from glass to glass by 0.6 to 1.2 V, depending on the layer, so only the mean of many is a prediction. A state's shares are as the DFT code divides it among the atoms, and another division would give other shares.", "zero_of_the_shifts": "The blank only adds HfO₂ to HfO₂, which should shift nothing, yet its vacuum step lies 0.21 ± 0.05 V from that of the stack with no layer, for an unknown cause. So the zero of these shifts is unsure by about that much, and those from the blank were mostly more negative than the measured ones.", "threshold_shift_of_all_cells_V": {"mean": 0.254, "standard_error": 0.081, "cells": 128, "mean_from_the_stack_with_no_layer": 0.468}, "r2SCAN": {"vacuum_step_hafnia_less_silica_eV": -3.723, "slab_gap_eV": 2.959, "highest_filled_state_shares": {"O": 0.96, "Si": 0.04, "Hf": 0.0, "Al": 0.0}, "lowest_empty_state_shares": {"O": 0.39, "Si": 0.0, "Hf": 0.61, "Al": 0.0}, "threshold_shift_V": 1.857, "largest_force_left_eV_per_angstrom": 0.111, "dopants": {"Al": {"effective_coordination_number": 3.66, "oxygen_bond_angstrom": 1.764, "share_of_its_oxygens_on_Si": 0.77, "share_of_its_oxygens_on_Hf": 0.23}}, "Si_O_Si_bridges": 41, "oxygens_on_one_Si": 14, "O_O_bonds": 0}, "structure_from_the_learned_potentials": {"cell_angstrom": [10.5, 10.5, 28.0], "elements": "O Si O O Si Si O O O O O Si O Si O Si O O Si O O O O Si Si O Si O Si O Si O O O Si Si O O Si O O O Si O Si O Si Si Si O O O Si Si O O O Si O O O O O O O Si O O O O O O O O O Hf Hf O O O O O O O O Hf O O O O O O O Hf O O O O O O Hf Hf O O O O Hf O Hf Hf O O O Hf Hf O O O O Hf O O O Hf O Hf O O O Hf Hf Hf O Hf O Hf O Hf Hf Hf Hf O O Hf O O Al O Al O O Al O Al", "tags": "1000001100100110001011011011110010101011100100010011000011100010000010102122111222221221122212122111122111111221111212211121222222222211112211111111111111", "positions_angstrom": [[8.462, 9.224, 9.857], [5.124, 1.172, 6.474], [5.323, 3.706, 8.812], [8.865, 1.651, 6.177], [7.66, 2.62, 6.696], [10.136, 1.412, 7.147], [1.87, 4.873, 12.26], [3.682, 0.491, 10.529], [8.237, 4.099, 6.444], [4.528, 6.225, 8.818], [10.232, 9.298, 12.743], [8.641, 9.618, 8.304], [7.549, 8.554, 5.452], [2.262, 3.687, 11.254], [2.931, 2.504, 12.416], [0.167, 6.698, 8.838], [8.772, 8.165, 7.602], [3.753, 8.69, 9.279], [2.819, 9.951, 9.669], [9.89, 0.076, 8.025], [2.488, 3.716, 14.871], [6.984, 3.25, 12.621], [0.75, 8.021, 8.042], [9.392, 5.919, 11.144], [1.195, 9.061, 12.122], [2.434, 0.303, 8.338], [7.507, 8.269, 10.806], [7.99, 6.708, 11.074], [1.079, 6.092, 13.037], [3.338, 4.227, 10.208], [5.025, 7.752, 8.863], [9.002, 6.321, 5.634], [6.304, 1.76, 10.508], [10.246, 2.674, 8.176], [9.688, 1.988, 14.034], [6.013, 2.256, 9.009], [2.295, 10.1, 12.828], [3.163, 4.462, 7.415], [10.058, 3.011, 9.847], [1.639, 7.524, 12.503], [7.423, 9.065, 12.185], [3.552, 1.296, 6.094], [1.809, 5.321, 7.112], [1.525, 9.407, 10.543], [9.44, 5.14, 6.662], [1.423, 5.681, 8.666], [2.34, 0.419, 6.728], [2.092, 2.508, 13.914], [8.935, 7.883, 5.994], [7.305, 10.165, 7.58], [9.096, 1.989, 10.594], [0.602, 2.368, 13.305], [4.047, 4.688, 8.807], [1.264, 8.144, 6.493], [5.156, 1.198, 8.112], [0.493, 4.634, 6.392], [6.122, 8.046, 9.999], [7.338, 3.424, 14.163], [9.485, 4.488, 10.365], [9.471, 5.82, 8.14], [0.996, 1.225, 6.322], [10.416, 8.448, 5.589], [10.005, 5.866, 12.64], [2.024, 6.709, 6.246], [6.22, 2.295, 5.984], [6.49, 9.203, 6.531], [7.465, 2.416, 8.3], [5.609, 8.139, 7.387], [10.381, 6.975, 10.363], [2.268, 9.375, 6.206], [1.088, 2.951, 10.45], [5.518, 10.246, 5.797], [4.427, 5.064, 22.498], [1.26, 5.967, 14.629], [6.912, 10.313, 20.73], [8.387, 3.313, 22.117], [9.898, 6.793, 18.398], [5.683, 8.619, 18.91], [0.855, 6.82, 17.027], [1.662, 3.31, 20.731], [4.43, 8.562, 22.494], [6.909, 3.314, 20.734], [9.634, 3.322, 20.53], [4.43, 1.563, 22.495], [5.449, 10.239, 16.704], [5.797, 5.064, 21.024], [4.387, 10.315, 20.537], [5.326, 3.405, 16.851], [6.834, 2.119, 15.037], [1.662, 6.81, 20.733], [1.987, 1.558, 22.545], [9.682, 1.565, 22.483], [10.091, 1.355, 15.44], [0.548, 5.06, 21.016], [0.254, 10.039, 16.873], [7.241, 8.564, 22.546], [1.986, 5.058, 22.546], [10.434, 1.576, 18.623], [3.246, 8.295, 18.302], [5.194, 1.574, 18.745], [1.144, 1.501, 16.75], [0.552, 8.559, 21.014], [4.383, 6.815, 20.539], [5.618, 5.069, 18.886], [7.819, 0.192, 17.505], [0.246, 3.595, 16.705], [6.471, 1.632, 16.848], [3.352, 5.412, 17.568], [7.062, 8.874, 16.596], [0.552, 1.559, 21.013], [7.242, 1.562, 22.544], [8.557, 8.278, 17.863], [8.66, 1.03, 13.11], [9.509, 10.115, 18.388], [4.103, 3.51, 18.379], [1.987, 8.561, 22.545], [2.775, 8.872, 15.426], [6.911, 6.813, 20.735], [1.664, 10.31, 20.728], [1.728, 4.929, 16.26], [7.757, 3.029, 17.654], [7.943, 9.182, 14.94], [9.68, 5.065, 22.49], [9.587, 3.529, 18.313], [9.682, 8.562, 22.486], [8.388, 6.811, 22.118], [4.382, 3.318, 20.54], [9.635, 6.814, 20.529], [7.24, 5.063, 22.548], [3.132, 3.309, 22.124], [8.388, 10.311, 22.115], [5.799, 1.562, 21.023], [9.638, 10.314, 20.529], [3.134, 10.309, 22.121], [0.381, 8.583, 18.96], [6.783, 4.909, 16.932], [2.56, 0.174, 17.629], [4.647, 6.86, 18.376], [3.134, 6.809, 22.124], [5.8, 8.563, 21.023], [4.317, 10.171, 18.397], [8.57, 5.396, 17.776], [0.34, 5.034, 18.973], [1.742, 8.689, 17.03], [6.91, 4.758, 15.002], [4.537, 0.392, 13.618], [3.684, 0.756, 12.178], [8.964, 3.408, 14.26], [7.669, 1.995, 11.599], [2.324, 1.227, 14.959], [6.08, 6.911, 16.888], [8.597, 9.673, 13.312], [2.475, 2.863, 17.608], [3.16, 10.195, 14.403]]}, "structure_after_r2SCAN": {"cell_angstrom": [10.5, 10.5, 28.0], "elements": "O Si O O Si Si O O O O O Si O Si O Si O O Si O O O O Si Si O Si O Si O Si O O O Si Si O O Si O O O Si O Si O Si Si Si O O O Si Si O O O Si O O O O O O O Si O O O O O O O O O Hf Hf O O O O O O O O Hf O O O O O O O Hf O O O O O O Hf Hf O O O O Hf O Hf Hf O O O Hf Hf O O O O Hf O O O Hf O Hf O O O Hf Hf Hf O Hf O Hf O Hf Hf Hf Hf O O Hf O O Al O Al O O Al O Al", "tags": "1000001100100110001011011011110010101011100100010011000011100010000010102122111222221221122212122111122111111221111212211121222222222211112211111111111111", "positions_angstrom": [[8.455, 9.222, 9.858], [5.124, 1.172, 6.474], [5.323, 3.706, 8.812], [8.865, 1.651, 6.177], [7.66, 2.62, 6.696], [10.136, 1.412, 7.147], [1.838, 4.946, 12.207], [3.71, 0.508, 10.496], [8.237, 4.099, 6.444], [4.528, 6.225, 8.818], [10.248, 9.43, 12.72], [8.641, 9.618, 8.304], [7.549, 8.554, 5.452], [2.242, 3.755, 11.208], [2.922, 2.586, 12.37], [0.167, 6.698, 8.838], [8.772, 8.165, 7.602], [3.753, 8.69, 9.279], [2.84, 9.963, 9.645], [9.89, 0.076, 8.025], [2.306, 3.758, 14.832], [7.007, 3.437, 12.435], [0.75, 8.021, 8.042], [9.366, 5.939, 11.122], [1.197, 9.163, 12.07], [2.434, 0.303, 8.338], [7.491, 8.274, 10.79], [7.963, 6.713, 11.06], [1.066, 6.194, 12.944], [3.356, 4.269, 10.216], [5.025, 7.752, 8.863], [9.002, 6.321, 5.634], [6.282, 1.748, 10.511], [10.246, 2.674, 8.176], [9.635, 2.118, 13.901], [6.013, 2.256, 9.009], [2.319, 10.18, 12.776], [3.163, 4.462, 7.415], [10.058, 3.031, 9.816], [1.63, 7.623, 12.435], [7.417, 9.07, 12.175], [3.552, 1.296, 6.094], [1.809, 5.321, 7.112], [1.514, 9.478, 10.502], [9.44, 5.14, 6.662], [1.423, 5.681, 8.666], [2.34, 0.419, 6.728], [2.03, 2.568, 13.808], [8.935, 7.883, 5.994], [7.305, 10.165, 7.58], [9.106, 2.006, 10.57], [0.564, 2.394, 13.164], [4.047, 4.688, 8.807], [1.264, 8.144, 6.493], [5.156, 1.198, 8.112], [0.493, 4.634, 6.392], [6.099, 8.048, 10.017], [7.348, 3.638, 13.969], [9.479, 4.499, 10.375], [9.471, 5.82, 8.14], [0.996, 1.225, 6.322], [10.416, 8.448, 5.589], [9.985, 5.948, 12.625], [2.024, 6.709, 6.246], [6.22, 2.295, 5.984], [6.49, 9.203, 6.531], [7.465, 2.416, 8.3], [5.609, 8.139, 7.387], [10.368, 6.988, 10.358], [2.268, 9.375, 6.206], [1.089, 2.995, 10.415], [5.518, 10.246, 5.797], [4.33, 5.309, 22.31], [1.297, 6.113, 14.535], [6.815, 10.557, 20.543], [8.29, 3.558, 21.93], [9.797, 7.027, 18.207], [5.618, 8.859, 18.719], [0.766, 7.04, 16.869], [1.565, 3.554, 20.544], [4.332, 8.806, 22.307], [6.812, 3.559, 20.547], [9.537, 3.566, 20.342], [4.333, 1.808, 22.308], [5.352, 10.485, 16.525], [5.7, 5.309, 20.837], [4.29, 10.56, 20.35], [5.24, 3.646, 16.636], [6.81, 2.358, 14.865], [1.565, 7.054, 20.546], [1.89, 1.802, 22.358], [9.585, 1.81, 22.296], [10.017, 1.577, 15.35], [0.451, 5.305, 20.829], [0.202, 10.248, 16.698], [7.144, 8.809, 22.358], [1.889, 5.302, 22.359], [10.345, 1.809, 18.462], [3.165, 8.53, 18.198], [5.12, 1.82, 18.572], [1.102, 1.737, 16.597], [0.454, 8.804, 20.827], [4.286, 7.06, 20.352], [5.546, 5.313, 18.712], [7.732, 0.435, 17.343], [0.143, 3.807, 16.573], [6.392, 1.867, 16.65], [3.298, 5.645, 17.401], [6.966, 9.098, 16.462], [0.455, 1.804, 20.826], [7.145, 1.807, 22.357], [8.469, 8.522, 17.713], [8.589, 1.139, 13.04], [9.438, 10.357, 18.183], [4.06, 3.745, 18.196], [1.89, 8.806, 22.358], [2.837, 8.996, 15.386], [6.814, 7.057, 20.548], [1.567, 10.555, 20.541], [1.656, 5.108, 16.161], [7.648, 3.274, 17.479], [7.931, 9.345, 14.865], [9.583, 5.31, 22.303], [9.477, 3.765, 18.138], [9.585, 8.806, 22.298], [8.291, 7.056, 21.931], [4.285, 3.563, 20.352], [9.538, 7.059, 20.342], [7.143, 5.307, 22.36], [3.035, 3.554, 21.936], [8.291, 10.556, 21.928], [5.702, 1.807, 20.836], [9.541, 10.558, 20.342], [3.037, 10.554, 21.934], [0.296, 8.813, 18.784], [6.711, 5.143, 16.715], [2.472, 0.4, 17.514], [4.568, 7.095, 18.185], [3.037, 7.054, 21.936], [5.703, 8.808, 20.836], [4.236, 10.408, 18.219], [8.478, 5.631, 17.591], [0.241, 5.275, 18.8], [1.672, 8.892, 16.9], [6.927, 4.976, 14.807], [4.552, 0.526, 13.572], [3.713, 0.849, 12.116], [8.969, 3.573, 14.076], [7.663, 2.078, 11.521], [2.278, 1.299, 14.866], [5.993, 7.135, 16.704], [8.594, 9.782, 13.218], [2.394, 3.119, 17.503], [3.186, 10.298, 14.33]]}, "run_times": ["melt and quench of 2 cells with the learned potential PET-MAD, 64 runs (154 atoms): 1,910 to 7,190 s each on 4 vCPUs (AMD EPYC, Intel Xeon).", "r²SCAN relaxation, 128 runs (154 atoms): 103 to 840 s each on 16 vCPUs (AMD EPYC, Intel Xeon).", "HSE06 single point, 4 runs (154 atoms): 361 to 595 s each on 16 vCPUs (AMD EPYC)."]}